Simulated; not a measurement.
{"formula": "La2Ni8As", "space_group": "Amm2", "property": "electric field gradients and quadrupole couplings", "method": {"name": "r²SCAN", "program": "our DFT code", "known_error": "In our tests on 74 crystals, none a known magnet or with a U, 83 quadrupole couplings lay typically 10% from the measured ones, but small ones can be far off, and in four salts with nearly degenerate d orbitals Fe's Mössbauer splittings were mostly 1.6 to 3 times too large."}, "notes": ["The gradients are for atoms at rest. Vzz is the tensor's principal value of largest size. A coupling is the size of eQVzz/h, for the isotope's tabulated quadrupole moment Q (Stone, IAEA, INDC(NDS)-0833, 2021). A site's number counts its element's sites in the structure's order.", "The gradients are those of the magnetic state, whose order, uneven filling of the orbitals or slight distortion can give a site a gradient or an asymmetry that the structure's symmetry forbids. Where it makes a site's atoms differ, the largest is given. An NQR line leaves out the hyperfine field of that order, which would split it."], "caution": "Some of these results are doubtful; see the notes after them.", "values": {"sites": {"La": {"Vzz_1e21_V_per_m2": 3.04, "asymmetry": 0.91, "isotope": "139La", "quadrupole_coupling_size_MHz": 15.1, "highest_NQR_line_MHz": 2.95}, "Ni1": {"Vzz_1e21_V_per_m2": -0.76, "asymmetry": 0.99, "isotope": "61Ni", "quadrupole_coupling_size_MHz": 2.99, "highest_NQR_line_MHz": 1.73}, "Ni2": {"Vzz_1e21_V_per_m2": -0.73, "asymmetry": 0.45, "isotope": "61Ni", "quadrupole_coupling_size_MHz": 2.87, "highest_NQR_line_MHz": 1.48}, "Ni3": {"Vzz_1e21_V_per_m2": -2.28, "asymmetry": 0.4, "isotope": "61Ni", "quadrupole_coupling_size_MHz": 8.93, "highest_NQR_line_MHz": 4.58}, "Ni4": {"Vzz_1e21_V_per_m2": 1.65, "asymmetry": 0.96, "isotope": "61Ni", "quadrupole_coupling_size_MHz": 6.47, "highest_NQR_line_MHz": 3.7}, "Ni5": {"Vzz_1e21_V_per_m2": -2.91, "asymmetry": 0.59, "isotope": "61Ni", "quadrupole_coupling_size_MHz": 11.4, "highest_NQR_line_MHz": 6.01}, "As": {"Vzz_1e21_V_per_m2": 4.12, "asymmetry": 0.08, "Vzz_axis": "along c (towards a neighbouring Ni)", "isotope": "75As", "quadrupole_coupling_size_MHz": 30.9, "highest_NQR_line_MHz": 15.5}}}, "structure": {"cell": {"a": 3.975, "b": 16.729, "c": 4.932}, "sites": [["La", "4d", 0, 0.123, 0], ["Ni", "2a", 0, 0, 0.4757], ["Ni", "2b", 0.5, 0, 0.1898], ["Ni", "4d", 0, 0.2091, 0.498], ["Ni", "4e", 0.5, 0.1222, 0.4905], ["Ni", "4e", 0.5, 0.2498, 0.2454], ["As", "2b", 0.5, 0, 0.7186]], "relaxed_in": "r²SCAN", "starting_structure": "a guess, made by putting other elements into a structure that a learned potential had relaxed, and scaling its cell"}, "ground_state": {"method": "r²SCAN", "program": "our DFT code", "energy_above_hull_meV_per_atom": 83, "magnetic_order": "antiferromagnetic", "kind_of_order_is_decided_in_this_method": false}, "notes_on_the_results": {"notes": ["By Löwdin's projections, As's p orbital along the axis of Vzz holds 1.28 electrons, and the two across it 1.31 each on average. These counts move charge from anions to cations, so they compare only between sites with like neighbours, and to about 0.03 electron. In our tests an imbalance of under 0.2 electron followed the gradient poorly.", "The gradient at Ni1, Ni2, Ni3, Ni4 and Ni5 is less sure than the known error says. In our repeats of gradients over 0.3 × 10²¹ V/m² that passed our other checks, our DFT code's and VASP's sizes differed by over a quarter at 17 of 48 sites of Ni and 12 of 44 of Ir, against 4% of all others.", "At La, Ni1, Ni2, Ni3, Ni4 and Ni5, a coarser mesh of k-points may change the gradient by up to a quarter, or by 0.04 × 10²¹ V/m² where it is small.", "Where the asymmetry is near 1, Vzz's sign and axis say little.", "The remaining notes are on the crystal's structure and ground state.", "The magnetic order is undecided, since the lowest states are too close to rank with confidence. DFT often gives a metal weak moments that the real one lacks, so this one's may not be real."]}, "run_times": {"this_property": ["Our DFT code, r²SCAN single point with electric field gradients, 2 runs (22 atoms, spin-polarised): 6.8 min (252 k-points) and 12 min (594 k-points) on 16 vCPUs (Intel Xeon).", "Our DFT code, r²SCAN single point (22 atoms, 288 k-points, spin-polarised): 7.3 min on 16 vCPUs (Intel Xeon).", "Together these used 6.8 vCPU-hours."]}}